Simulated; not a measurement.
{"formula": "Ba6Pt2S", "space_group": "R-3", "property": "electric field gradients and quadrupole couplings", "method": {"name": "r²SCAN", "program": "dft", "known_error": "In our tests on 74 crystals, 83 quadrupole couplings of various elements lay typically 10% from the measured ones, and within 25% four times in five, though small ones can be far off."}, "notes": ["The gradients are for atoms at rest. Vzz is the tensor's principal value of largest size. A coupling is the size of eQVzz/h, for the isotope's tabulated quadrupole moment Q (Stone, IAEA, INDC(NDS)-0833, 2021).", "Spin–orbit coupling is left out, which can move the gradients at and beside Pt. In our tests it moved some heavy elements' by next to nothing, and Bi's in Bi₂Se₃ by over half."], "caution": "Some of these results are doubtful; see the notes after them.", "structure": {"cell": {"a": 7.92, "c": 23.165}, "sites": [["Ba", "18f", 0.012, 0.3133, 0.9116], ["Pt", "6c", 0, 0, 0.1745], ["S", "3a", 0, 0, 0]], "relaxed_in": "r²SCAN", "starting_structure": "a calculated one from the Alexandria database"}, "values": {"sites": {"Ba": {"Vzz_1e21_V_per_m2": -10.1, "asymmetry": 0.41, "isotope": "137Ba", "quadrupole_coupling_size_MHz": 57.6, "highest_NQR_line_MHz": 29.6}, "Pt": {"Vzz_1e21_V_per_m2": null}, "S": {"Vzz_1e21_V_per_m2": -1.38, "asymmetry": 0.0, "Vzz_axis": "along c", "isotope": "33S", "quadrupole_coupling_size_MHz": 2.32, "highest_NQR_line_MHz": 1.16}}}, "ground_state": {"method": "r²SCAN", "program": "dft", "energy_above_hull_meV_per_atom": 94, "magnetic_order": "none"}, "notes_on_the_results": {"notes": ["In 10²¹ V/m², Vzz comes out as −2.24 (asymmetry 0.00) at Pt. That isn't given as a value, since it's what is left of large parts that cancel, on which our codes have disagreed.", "By Löwdin's projections, S's p orbital along the axis of Vzz holds 1.61 electrons, and the two across it 1.62 each on average. These counts move charge from anions to cations, so they compare only between sites with like neighbours, and to about 0.03 electron. In our tests an imbalance of under 0.2 electron followed the gradient poorly.", "At Ba, a coarser mesh of k-points may change the gradient by up to a quarter, or by 0.04 × 10²¹ V/m² where it is small."]}, "run_times": {"this_property": ["r²SCAN single point with electric field gradients, 2 runs (9 atoms): 13 s (448 k-points) and 39 s (11×11×11 k-mesh) on 16 vCPUs.", "r²SCAN single point (9 atoms, 245 k-points): 13 s on 16 vCPUs (Intel Xeon).", "Together these used 17 vCPU-minutes."]}}